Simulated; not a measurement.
{"series": "The Σ61 (954)[-111] symmetric tilt boundary in bcc crystals", "what_changes": "the crystal", "about": "These values are gathered from the members' own records, and the series may have further members that aren't given here. A pair of members is compared in the methods that have both. The methods disagree on it if two put it in opposite orders, each by more than any stated margin, and it's otherwise too close to tell if one is within that margin. Signs are counted likewise. A percentage is null where the mean size is within the margin. Agreement between methods doesn't show that they're right.", "quantities": [{"quantity": "the boundary's energy, in J/m²", "methods_and_checks": ["DFT at 0 K in the DFT code, on the lowest form that a search with potentials found, but for any that was set aside. r²SCAN relaxed it, and PBEsol and RPBE are single points, scaled to their own bulk volumes. The parted faces keep the boundary's repeat, with no larger reconstruction, and may keep part of the boundary. This sort missed its lab check, of clean boundaries in metals. The median of three of our higher-energy boundaries stood for a polycrystal. The energies were measured hot, and ours are at 0 K. Works of separation are unchecked."], "members": [{"member": "Mo", "r²SCAN": 1.508, "PBEsol": 1.456, "RPBE": 1.345}, {"member": "Ta", "note": "The grains are distorted even in their middles (an atom's neighbours lie up to 0.18 Å from their places), so the two boundaries interact. ", "r²SCAN": 0.803, "PBEsol": 0.827, "RPBE": 0.754}, {"member": "W", "r²SCAN": 1.927, "PBEsol": 1.826, "RPBE": 1.71}], "agreement": {"margin": 0.02, "all methods": {"on_each_member's_sign": {"agree": 3, "disagree": 0}, "on_each_pair's_order": {"agree": 3, "disagree": 0}}, "PBEsol against r²SCAN": {"on_each_member's_sign": {"agree": 3, "disagree": 0}, "on_each_pair's_order": {"agree": 3, "disagree": 0}, "mean_difference": -0.043, "mean_absolute_difference_as_percent_of_the_mean_size": 4.2, "mean_absolute_difference_in_changes_between_members_as_percent_of_their_mean_size": 11.1}, "RPBE against r²SCAN": {"on_each_member's_sign": {"agree": 3, "disagree": 0}, "on_each_pair's_order": {"agree": 3, "disagree": 0}, "mean_difference": -0.143, "mean_absolute_difference_as_percent_of_the_mean_size": 10.1, "mean_absolute_difference_in_changes_between_members_as_percent_of_their_mean_size": 14.9}}}, {"quantity": "the work of separation, in J/m²", "methods_and_checks": ["DFT at 0 K in the DFT code, on the lowest form that a search with potentials found, but for any that was set aside. r²SCAN relaxed it, and PBEsol and RPBE are single points, scaled to their own bulk volumes. The parted faces keep the boundary's repeat, with no larger reconstruction, and may keep part of the boundary. This sort missed its lab check, of clean boundaries in metals. The median of three of our higher-energy boundaries stood for a polycrystal. The energies were measured hot, and ours are at 0 K. Works of separation are unchecked."], "members": [{"member": "Mo", "r²SCAN": 4.91, "PBEsol": 5.2, "RPBE": 4.24}, {"member": "Ta", "note": "The grains are distorted even in their middles (an atom's neighbours lie up to 0.18 Å from their places), so the two boundaries interact. ", "r²SCAN": 4.93, "PBEsol": 5.01, "RPBE": 4.25}, {"member": "W", "r²SCAN": 5.7, "PBEsol": 5.89, "RPBE": 4.96}], "agreement": {"margin": 0.04, "all methods": {"on_each_member's_sign": {"agree": 3, "disagree": 0}, "on_each_pair's_order": {"agree": 2, "disagree": 0, "too_close_to_tell": 1}}, "PBEsol against r²SCAN": {"on_each_member's_sign": {"agree": 3, "disagree": 0}, "on_each_pair's_order": {"agree": 2, "disagree": 0, "too_close_to_tell": 1}, "mean_difference": 0.187, "mean_absolute_difference_as_percent_of_the_mean_size": 3.6, "mean_absolute_difference_in_changes_between_members_as_percent_of_their_mean_size": 26.6}, "RPBE against r²SCAN": {"on_each_member's_sign": {"agree": 3, "disagree": 0}, "on_each_pair's_order": {"agree": 2, "disagree": 0, "too_close_to_tell": 1}, "mean_difference": -0.697, "mean_absolute_difference_as_percent_of_the_mean_size": 13.4, "mean_absolute_difference_in_changes_between_members_as_percent_of_their_mean_size": 8.9}}}, {"quantity": "the excess volume, in Å³/Å²", "methods_and_checks": ["DFT at 0 K in the DFT code, on the lowest form that a search with potentials found, but for any that was set aside. r²SCAN relaxed it, and PBEsol and RPBE are single points, scaled to their own bulk volumes. The parted faces keep the boundary's repeat, with no larger reconstruction, and may keep part of the boundary. This sort missed its lab check, of clean boundaries in metals. The median of three of our higher-energy boundaries stood for a polycrystal. The energies were measured hot, and ours are at 0 K. Works of separation are unchecked."], "members": [{"member": "Mo", "r²SCAN": 0.15}, {"member": "Ta", "note": "The grains are distorted even in their middles (an atom's neighbours lie up to 0.18 Å from their places), so the two boundaries interact. ", "r²SCAN": 0.05}, {"member": "W", "r²SCAN": 0.17}]}]}